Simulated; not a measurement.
{"formula": "YAu2Sb", "space_group": "I4/mmm", "property": "optical response and colour of a metal", "method": {"name": "r²SCAN", "program": "dft", "known_error": "In our tests on 21 metals, its reflectance near 633 nm missed the measured one by 4 percentage points in the median, but by 19 to 28 in copper, TiN and AuAl₂, and in an earlier test by 38 in VN."}, "notes": ["The spectrum is that of independent particles, without local fields or spin–orbit coupling. The free electrons' damping isn't calculated, but taken as 0.1 eV. The transitions between bands are smeared by 0.1 eV, and their lifetimes, which would smooth peaks and dips, are left out.", "A reflectance is a flat surface's at normal incidence, and the colour is that of its mirror reflection in daylight. They and ε are means over polarisations. The film is free-standing and has that mean ε, and the sunlight is AM1.5G. The sphere is far smaller than the wavelength, and a value for a range is a mean over photon energy.", "r²SCAN puts the filled d bands of Au too high, so any transitions from them begin too low, in a true metal by some tenths of an eV.", "The lowest plasmon is taken as the first energy at which ε₁ rises through zero with an ε₂ under 2, or under 5 if that zero is sharp. The strongest peak of energy loss can lie far higher. Over 8 eV ε₁ often grazes zero, so the plasmon can be many eV wide, and another zero could have counted. Its energy hasn't been tested against measurement."], "structure": {"cell": {"a": 4.451, "c": 8.804}, "sites": [["Y", "2a", 0, 0, 0], ["Au", "4d", 0, 0.5, 0.25], ["Sb", "2b", 0, 0, 0.5]], "relaxed_in": "r²SCAN", "starting_structure": "a calculated one from the Alexandria database"}, "values": {"unscreened_plasma_energy_of_free_electrons_eV": 6.04, "least_unscreened_plasma_energy_over_polarisations_eV": 5.51, "polarisation_of_plasmon_and_onset": "along c", "lowest_plasmon_eV": 13.38, "interband_onset_eV": null, "reflectance_percent": {"450 nm": 56, "550 nm": 59, "633 nm": 62, "650 nm": 62}, "permittivity_at_633_nm": {"ε1": -7.6, "ε2": 23}, "interband_ε2": {"0.5 eV": 19, "0.75 eV": 22, "1 eV": 34, "1.25 eV": 30, "1.5 eV": 23, "2 eV": 22, "3 eV": 11, "5 eV": 7.1}, "plasmonic_quality_−ε1/ε2_at_633_nm": 0.33, "colour_CIELAB": {"L*": 82, "a*": 1, "b*": 4, "C*": 4}, "sunlight_absorbed_by_an_opaque_piece_percent": 37, "daylight_through_a_10_nm_film_percent": 23, "width_of_hyperbolic_range_eV": 0.0, "absorption_of_a_small_sphere_in_water_um2_per_um3": {"400 to 700 nm": 16, "700 to 1350 nm": 5.0}, "mean_interband_ε2_from_800_to_2500_nm": 26}, "ground_state": {"method": "r²SCAN", "program": "dft", "energy_above_hull_meV_per_atom": 128, "magnetic_order": "none"}, "notes_on_the_results": {"notes": ["The free electrons' plasma energy is 6.04 eV (5.5 across c and 7.0 along c). The plasmon is given for light polarised along c, where the crystal conducts best. With the transitions between bands, the lowest plasmon lies at 13.38 eV, where that polarisation's ε₁ rises through zero and ε₂, with the free electrons' part, is 1.2.", "Up to 8 eV, the mean ε₂ of the transitions between bands has a local peak of 34 at 1.1 eV. For light polarised along c, the ε₂ of the transitions between bands is already over 1 at 0.3 eV, the lowest energy that is looked at, so no onset is given. A clear window, in which it stays under 1 just above the plasmon, is looked for only where the plasmon lies under 5 eV.", "At 633 nm, depending on the polarisation, it reflects 59% across c and 69% along c, a contrast of 9 points by the unrounded values.", "The absorption of a small sphere of it in water has no strong, clear peak between 0.5 and 5 eV, but rises to 70 μm² per μm³ by 5 eV. The sphere's plasmon needs ε₁ near −3.5 and a small ε₂.", "From 3.23 eV to 3.58 eV, ε₁ is negative for one polarisation and positive for another, and that is the widest of several such stretches. But to count as hyperbolic it has to be larger in size than ε₂ in both, and no such range is 0.05 eV wide. Within that stretch it comes nearest at 3.44 eV, where ε is 0.61 + 12i across c and −7.8 + 7.7i along c."]}, "run_times": {"this_property": ["r²SCAN single point with independent-particle optics (4 atoms, 800 k-points, 400-point k-mesh for the optics, 64 bands, k·p interpolation between the k-points): 26 s on 4 vCPUs (AMD EPYC)."]}}